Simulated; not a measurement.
{"formula": "HfZr2Ni2Pd2As4", "space_group": "Pm", "property": "electric field gradients and quadrupole couplings", "method": {"name": "r²SCAN", "program": "our DFT code", "known_error": "In our tests on 74 crystals, 83 quadrupole couplings of various elements lay typically 10% from the measured ones, and within 25% four times in five, though small ones can be far off."}, "notes": ["The gradients are for atoms at rest. Vzz is the tensor's principal value of largest size. A coupling is the size of eQVzz/h, for the isotope's tabulated quadrupole moment Q (Stone, IAEA, INDC(NDS)-0833, 2021). A site's number counts its element's sites in the structure's order.", "Spin–orbit coupling is left out, which can move the gradients at and beside Hf. In our tests it moved some heavy elements' by next to nothing, and Bi's in Bi₂Se₃ by over half."], "caution": "Some of these results are doubtful; see the notes after them.", "structure": {"cell": {"a": 6.595, "b": 3.861, "c": 7.388, "beta": 91.04}, "sites": [["Hf", "1a", 0, 0, 0], ["Zr", "1b", 0.0661, 0.5, 0.6148], ["Zr", "1b", 0.5546, 0.5, 0.4806], ["Ni", "1a", 0.9101, 0, 0.3606], ["Ni", "1b", 0.151, 0.5, 0.2491], ["Pd", "1a", 0.3753, 0, 0.7455], ["Pd", "1b", 0.6774, 0.5, 0.873], ["As", "1a", 0.2755, 0, 0.399], ["As", "1a", 0.7804, 0, 0.6662], ["As", "1b", 0.282, 0.5, 0.9504], ["As", "1b", 0.7826, 0.5, 0.1961]], "relaxed_in": "r²SCAN", "starting_structure": "a calculated one from the Open Quantum Materials Database"}, "values": {"sites": {"Hf": {"Vzz_1e21_V_per_m2": 13.4, "asymmetry": 0.67, "isotope": "177Hf", "quadrupole_coupling_size_MHz": 1090, "highest_NQR_line_MHz": 222}, "Zr1": {"Vzz_1e21_V_per_m2": -2.61, "asymmetry": 0.35, "isotope": "91Zr", "quadrupole_coupling_size_MHz": 11.1, "highest_NQR_line_MHz": 3.25}, "Zr2": {"Vzz_1e21_V_per_m2": -3.33, "asymmetry": 0.6, "isotope": "91Zr", "quadrupole_coupling_size_MHz": 14.2, "highest_NQR_line_MHz": 4.01}, "Ni1": {"Vzz_1e21_V_per_m2": 4.0, "asymmetry": 0.02, "isotope": "61Ni", "quadrupole_coupling_size_MHz": 15.7, "highest_NQR_line_MHz": 7.83}, "Ni2": {"Vzz_1e21_V_per_m2": -2.17, "asymmetry": 0.09, "isotope": "61Ni", "quadrupole_coupling_size_MHz": 8.49, "highest_NQR_line_MHz": 4.25}, "Pd1": {"Vzz_1e21_V_per_m2": null}, "Pd2": {"Vzz_1e21_V_per_m2": null}, "As1": {"Vzz_1e21_V_per_m2": 11.9, "asymmetry": 0.07, "Vzz_axis": "towards a neighbouring Pd", "isotope": "75As", "quadrupole_coupling_size_MHz": 89.4, "highest_NQR_line_MHz": 44.8}, "As2": {"Vzz_1e21_V_per_m2": 7.79, "asymmetry": 0.13, "Vzz_axis": "towards a neighbouring Ni", "isotope": "75As", "quadrupole_coupling_size_MHz": 58.6, "highest_NQR_line_MHz": 29.4}, "As3": {"Vzz_1e21_V_per_m2": -2.53, "asymmetry": 0.67, "Vzz_axis": "along b", "isotope": "75As", "quadrupole_coupling_size_MHz": 19.0, "highest_NQR_line_MHz": 10.2}, "As4": {"Vzz_1e21_V_per_m2": -12.8, "asymmetry": 0.73, "Vzz_axis": "towards a neighbouring Zr", "isotope": "75As", "quadrupole_coupling_size_MHz": 96.2, "highest_NQR_line_MHz": 52.2}}}, "ground_state": {"method": "r²SCAN", "program": "our DFT code", "energy_above_hull_meV_per_atom": 12, "magnetic_order": "none"}, "notes_on_the_results": {"notes": ["In 10²¹ V/m², Vzz comes out as +2.58 (asymmetry 0.07) at Pd1 and −3.8 (asymmetry 0.56) at Pd2. That isn't given as a value, since it's what is left of large parts that cancel, on which our codes have disagreed.", "By Löwdin's projections, As1's p orbital along the axis of Vzz holds 1.21 electrons, and the two across it 1.33 each on average; As2's p orbital along the axis of Vzz holds 1.28 electrons, and the two across it 1.31 each on average; As4's p orbital along the axis of Vzz holds 1.35 electrons, and the two across it 1.25 each on average. These counts move charge from anions to cations, so they compare only between sites with like neighbours, and to about 0.03 electron. In our tests an imbalance of under 0.2 electron followed the gradient poorly.", "The gradient at Ni1 and Ni2 is less sure than the known error says. In our repeats of gradients over 0.3 × 10²¹ V/m² that passed our other checks, our DFT code's and VASP's sizes differed by over a quarter at 17 of 48 sites of Ni and 12 of 44 of Ir, against 4% of all others.", "At Hf, Zr1, Zr2, Ni1 and Ni2, a coarser mesh of k-points may change the gradient by up to a quarter, or by 0.04 × 10²¹ V/m² where it is small."]}, "run_times": {"this_property": ["Our DFT code, r²SCAN single point with electric field gradients, 2 runs (11 atoms): 38 s (480 k-points) and 50 s (1,008 k-points) on 16 vCPUs (AMD EPYC).", "Our DFT code, r²SCAN single point (11 atoms, 480 k-points): 36 s on 16 vCPUs (AMD EPYC).", "Together these used 33 vCPU-minutes."]}}